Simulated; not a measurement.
{"material": "amorphous SiO₂/largely crystalline HfO₂ with an oxide layer of 75% Sc and 25% In", "family": "dipole layers between amorphous silica and largely crystalline hafnia", "design": {"dopant": "Sc", "codopant": "In", "share": 25}, "added_cations_1e14_per_cm2": {"In": 1.81, "Sc": 5.44}, "method": "Learned potentials made this structure. NEP89 quenched the two films, and PET-MAD relaxed them, and then, with every mass set to 25 u, melted the middle of the stack at 5000 K, held it at 3200 K for 4.5 ps, cooled it to 1400 K in 9 ps and then to 100 K, and relaxed it. r²SCAN at 500 eV (PAW, Γ point, dipole correction) then relaxed it for up to 12 steps, towards 0.12 eV/Å. Atoms tagged 0 stayed where the potentials put them, and those tagged 2 moved as one body. The undoped stacks' and crystalline oxides' values were calculated beforehand in the DFT code, with the same PAW files. A threshold shift is the vacuum step of a blank, which is the same stack with a layer of HfO₂, less this stack's.", "check_against_measurements": "This method missed its check: for six elements, differences between mean shifts were 0.32 V off, where 0.25 was allowed and predicting no change gives 0.44. That supports a large change's direction, and not its size. The other quantities are unchecked. No measured shift was compared for In. Measured with Sc alone, in other stacks: −0.05 V for a whole film of its oxide, with fixed charge taken out (Adachi et al., ECS Transactions 11(4), 157, 2007).", "limits": "There is no silicon channel, gate metal or fixed charge, and the layer was put at the interface by hand. The potentials have no explicit long-range electrostatics. PET-MAD's energies favour large dipoles more than r²SCAN's do, so it probably exaggerates differences between layers. The slab's free faces can set its gap. The melt's height is fixed by an assumed volume for each oxide, which the added thickness mostly repeats.", "note": "This is one small glass. Its step scatters from glass to glass by 0.6 to 1.2 V, depending on the layer, so only the mean of many is a prediction. A state's shares are as the DFT code divides it among the atoms, and another division would give other shares.", "zero_of_the_shifts": "The blank only adds HfO₂ to HfO₂, which should shift nothing, yet its vacuum step lies 0.26 ± 0.05 V from that of the stack with no layer, for an unknown cause. So the zero of these shifts is unsure by about that much, and those from the blank were mostly more negative than the measured ones. This layer's mean shift is negative from the blank and positive from the stack with no layer, so the calculation doesn't show which way it moves a threshold.", "threshold_shift_of_all_cells_V": {"mean": -0.006, "standard_error": 0.071, "cells": 124, "mean_from_the_stack_with_no_layer": 0.261}, "r2SCAN": {"vacuum_step_hafnia_less_silica_eV": -1.785, "slab_gap_eV": 3.903, "highest_filled_state_shares": {"O": 0.96, "Si": 0.03, "Hf": 0.0, "In": 0.0, "Sc": 0.01}, "lowest_empty_state_shares": {"O": 0.53, "Si": 0.04, "Hf": 0.06, "In": 0.33, "Sc": 0.05}, "threshold_shift_V": 1.238, "largest_force_left_eV_per_angstrom": 0.073, "dopants": {"In": {"effective_coordination_number": 3.91, "oxygen_bond_angstrom": 2.088, "share_of_its_oxygens_on_Si": 0.71, "share_of_its_oxygens_on_Hf": 0.43}, "Sc": {"effective_coordination_number": 5.25, "oxygen_bond_angstrom": 2.098, "share_of_its_oxygens_on_Si": 0.38, "share_of_its_oxygens_on_Hf": 0.62}}, "Si_O_Si_bridges": 38, "oxygens_on_one_Si": 20, "O_O_bonds": 0}, "structure_from_the_learned_potentials": {"cell_angstrom": [10.5, 10.5, 29.0], "elements": "O O Si Si O O O O O Si O O O Si Si Si O O Si O Si O O Si O Si O Si O O O O O O O Si Si O Si O Si Si Si O O O Si Si O Si O O O O Si O O Si O O O O O O Si O O O O O Si O Hf O O O O Hf Hf Hf O O O O O Hf O Hf O Hf O O O O Hf Hf O O Hf O O O Hf Hf Hf O O O O Hf O O Hf O O Hf Hf O O O O O O O O Hf O Hf O O O O Hf O O O Hf Hf O Hf O O Hf O In O Sc Sc In O O O O O Sc O Sc O Sc O Sc O O O", "tags": "01011100010100111110101100111011011000000010000101000001101110110101001122121222111121212111222212121112122211222112112212211112111212212221121211111111111111111111", "positions_angstrom": [[4.548, 9.423, 6.515], [9.84, 3.446, 9.598], [1.286, 8.733, 9.125], [0.244, 2.144, 10.057], [5.727, 6.443, 15.359], [3.946, 0.256, 10.677], [8.358, 1.677, 8.686], [8.595, 7.397, 7.979], [8.01, 4.345, 7.791], [4.6, 6.786, 10.455], [7.079, 8.586, 6.026], [9.786, 0.949, 10.635], [4.397, 6.359, 8.902], [4.321, 5.8, 7.406], [3.894, 9.511, 11.753], [2.583, 0.273, 14.107], [9.048, 8.866, 10.175], [8.122, 7.194, 12.596], [8.933, 7.104, 13.984], [0.946, 1.65, 8.668], [9.365, 7.456, 9.4], [2.76, 8.645, 8.437], [5.989, 1.47, 9.932], [6.439, 6.322, 16.778], [8.089, 6.135, 5.8], [7.242, 4.876, 6.446], [4.995, 9.126, 12.886], [4.366, 1.701, 10.033], [2.38, 1.393, 17.069], [6.336, 0.711, 5.544], [3.756, 8.129, 10.869], [4.024, 5.564, 11.341], [6.229, 2.314, 7.583], [2.614, 10.019, 12.698], [4.886, 4.073, 13.364], [0.662, 1.818, 7.057], [0.393, 9.435, 6.45], [3.767, 2.085, 8.518], [6.037, 2.273, 5.985], [2.039, 2.406, 6.481], [8.977, 3.139, 8.255], [6.831, 1.205, 8.584], [7.89, 2.188, 16.428], [0.237, 0.528, 6.151], [6.647, 10.227, 7.963], [4.456, 2.57, 5.845], [3.451, 2.866, 7.1], [9.98, 9.897, 11.031], [1.895, 8.942, 6.008], [3.845, 4.167, 12.095], [9.952, 2.892, 6.972], [6.951, 3.549, 5.474], [3.434, 4.455, 7.382], [9.718, 8.455, 5.857], [8.378, 7.651, 6.392], [4.054, 2.906, 11.09], [1.234, 2.539, 11.228], [3.227, 8.516, 6.863], [9.462, 9.875, 12.585], [9.274, 2.999, 16.314], [7.51, 1.905, 17.949], [3.613, 6.975, 6.536], [6.601, 2.002, 13.395], [6.179, 7.001, 10.77], [6.135, 9.835, 6.465], [8.708, 6.269, 10.257], [0.512, 7.299, 9.301], [8.055, 8.029, 15.01], [0.296, 9.447, 8.063], [5.799, 5.492, 6.84], [7.527, 6.297, 11.368], [1.032, 9.494, 10.559], [1.713, 0.012, 21.996], [5.548, 8.766, 21.517], [2.68, 9.644, 15.312], [0.344, 0.016, 23.469], [2.9, 5.168, 18.499], [9.55, 1.762, 23.097], [1.712, 7.012, 21.995], [9.55, 8.76, 23.099], [6.559, 7.834, 17.428], [0.962, 3.526, 17.704], [4.296, 9.699, 18.488], [6.843, 3.205, 15.67], [5.593, 7.015, 23.475], [8.028, 5.245, 19.029], [8.404, 0.012, 23.525], [4.645, 5.343, 19.568], [2.824, 1.762, 21.713], [0.957, 5.236, 19.264], [2.995, 7.122, 14.701], [1.277, 1.215, 14.282], [0.345, 7.015, 23.47], [8.404, 3.512, 23.524], [4.297, 8.76, 23.1], [6.961, 7.012, 22.001], [1.091, 6.117, 16.169], [0.297, 5.268, 21.512], [7.777, 9.293, 16.44], [8.072, 1.762, 21.713], [1.723, 8.538, 17.644], [10.138, 9.225, 16.282], [5.136, 2.718, 14.725], [1.712, 3.512, 21.996], [2.759, 8.643, 19.349], [8.404, 7.011, 23.526], [5.593, 0.014, 23.474], [8.073, 5.263, 21.712], [10.482, 7.568, 14.065], [5.976, 1.921, 19.23], [8.075, 8.761, 21.713], [5.593, 3.514, 23.476], [4.296, 5.261, 23.101], [9.469, 3.796, 19.579], [1.678, 3.361, 19.963], [4.297, 1.761, 23.102], [4.027, 0.096, 16.739], [5.595, 9.625, 15.858], [0.298, 8.766, 21.513], [5.546, 5.267, 21.518], [4.358, 7.337, 19.607], [0.344, 3.513, 23.468], [3.152, 3.513, 23.524], [3.714, 3.832, 15.922], [9.874, 5.947, 18.347], [0.099, 2.273, 19.427], [4.34, 3.232, 19.372], [6.962, 0.011, 22.002], [1.503, 10.248, 19.756], [6.84, 3.703, 19.864], [10.286, 1.015, 17.904], [3.152, 0.012, 23.524], [1.259, 7.99, 15.55], [0.297, 1.767, 21.511], [2.826, 8.762, 21.709], [6.55, 0.075, 19.865], [9.549, 5.262, 23.098], [6.961, 3.512, 22.001], [5.546, 1.767, 21.517], [3.139, 3.185, 17.749], [1.609, 7.031, 19.922], [3.151, 7.012, 23.523], [10.444, 9.579, 18.21], [2.825, 5.262, 21.711], [7.777, 3.921, 13.527], [7.099, 6.821, 19.892], [2.476, 5.117, 14.897], [0.838, 2.894, 13.103], [8.281, 0.835, 13.304], [2.448, 4.237, 12.964], [7.194, 4.815, 11.849], [8.503, 9.256, 18.329], [8.924, 5.508, 14.463], [0.864, 3.806, 15.026], [6.095, 8.631, 19.334], [4.918, 1.788, 17.341], [4.807, 8.097, 14.583], [5.728, 5.389, 17.945], [0.635, 2.087, 16.174], [9.363, 2.62, 13.275], [9.931, 4.975, 16.247], [3.907, 1.145, 14.563], [8.043, 0.732, 15.621], [7.899, 5.562, 16.971]]}, "structure_after_r2SCAN": {"cell_angstrom": [10.5, 10.5, 29.0], "elements": "O O Si Si O O O O O Si O O O Si Si Si O O Si O Si O O Si O Si O Si O O O O O O O Si Si O Si O Si Si Si O O O Si Si O Si O O O O Si O O Si O O O O O O Si O O O O O Si O Hf O O O O Hf Hf Hf O O O O O Hf O Hf O Hf O O O O Hf Hf O O Hf O O O Hf Hf Hf O O O O Hf O O Hf O O Hf Hf O O O O O O O O Hf O Hf O O O O Hf O O O Hf Hf O Hf O O Hf O In O Sc Sc In O O O O O Sc O Sc O Sc O Sc O O O", "tags": "01011100010100111110101100111011011000000010000101000001101110110101001122121222111121212111222212121112122211222112112212211112111212212221121211111111111111111111", "positions_angstrom": [[4.548, 9.423, 6.515], [9.835, 3.423, 9.608], [1.286, 8.733, 9.125], [0.242, 2.123, 10.054], [5.964, 6.207, 15.241], [4.002, 0.221, 10.639], [8.358, 1.677, 8.686], [8.595, 7.397, 7.979], [8.01, 4.345, 7.791], [4.688, 6.754, 10.436], [7.079, 8.586, 6.026], [9.793, 0.915, 10.648], [4.397, 6.359, 8.902], [4.321, 5.8, 7.406], [4.021, 9.46, 11.696], [2.76, 0.161, 14.049], [9.069, 8.832, 10.184], [8.255, 7.066, 12.522], [9.135, 6.947, 13.864], [0.946, 1.65, 8.668], [9.378, 7.436, 9.385], [2.76, 8.645, 8.437], [6.011, 1.476, 9.933], [6.706, 6.109, 16.646], [8.089, 6.135, 5.8], [7.242, 4.876, 6.446], [5.152, 9.07, 12.8], [4.389, 1.68, 10.009], [2.612, 1.18, 16.992], [6.336, 0.711, 5.544], [3.845, 8.09, 10.827], [4.17, 5.541, 11.362], [6.229, 2.314, 7.583], [2.743, 9.906, 12.647], [4.995, 3.976, 13.347], [0.662, 1.818, 7.057], [0.393, 9.435, 6.45], [3.767, 2.085, 8.518], [6.037, 2.273, 5.985], [2.039, 2.406, 6.481], [8.977, 3.139, 8.255], [6.831, 1.205, 8.584], [8.123, 2.001, 16.298], [0.237, 0.528, 6.151], [6.647, 10.227, 7.963], [4.456, 2.57, 5.845], [3.451, 2.866, 7.1], [10.027, 9.856, 11.021], [1.895, 8.942, 6.008], [3.963, 4.129, 12.077], [9.952, 2.892, 6.972], [6.951, 3.549, 5.474], [3.434, 4.455, 7.382], [9.718, 8.455, 5.857], [8.378, 7.651, 6.392], [4.097, 2.876, 11.068], [1.289, 2.498, 11.178], [3.227, 8.516, 6.863], [9.606, 9.781, 12.589], [9.507, 2.809, 16.227], [7.762, 1.628, 17.806], [3.613, 6.975, 6.536], [6.737, 1.916, 13.274], [6.273, 6.968, 10.713], [6.135, 9.835, 6.465], [8.772, 6.185, 10.184], [0.512, 7.299, 9.301], [8.26, 7.833, 14.919], [0.296, 9.447, 8.063], [5.799, 5.492, 6.84], [7.601, 6.212, 11.292], [1.073, 9.491, 10.55], [2.054, -0.236, 21.848], [5.889, 8.518, 21.368], [2.828, 9.526, 15.237], [0.686, -0.233, 23.32], [3.185, 4.942, 18.375], [9.891, 1.513, 22.948], [2.053, 6.764, 21.846], [9.891, 8.512, 22.95], [6.827, 7.623, 17.289], [1.212, 3.317, 17.608], [4.573, 9.459, 18.349], [7.05, 3.02, 15.592], [5.934, 6.767, 23.326], [8.303, 5.01, 18.891], [8.746, -0.237, 23.376], [4.914, 5.127, 19.445], [3.166, 1.514, 21.564], [1.225, 4.999, 19.13], [3.254, 6.992, 14.632], [1.472, 1.127, 14.203], [0.686, 6.766, 23.321], [8.746, 3.264, 23.375], [4.638, 8.512, 22.951], [7.302, 6.764, 21.852], [1.308, 5.974, 16.064], [0.639, 5.019, 21.363], [8.049, 9.105, 16.338], [8.414, 1.514, 21.564], [1.971, 8.328, 17.51], [10.338, 9.018, 16.194], [5.325, 2.575, 14.65], [2.054, 3.264, 21.847], [3.038, 8.406, 19.192], [8.745, 6.763, 23.377], [5.934, -0.234, 23.325], [8.415, 5.015, 21.563], [10.684, 7.415, 13.942], [6.258, 1.683, 19.104], [8.416, 8.513, 21.564], [5.934, 3.266, 23.327], [4.638, 5.013, 22.953], [9.783, 3.578, 19.477], [2.011, 3.111, 19.812], [4.639, 1.512, 22.953], [4.261, -0.117, 16.622], [5.813, 9.418, 15.727], [0.639, 8.518, 21.364], [5.888, 5.018, 21.369], [4.651, 7.111, 19.477], [0.686, 3.265, 23.319], [3.493, 3.264, 23.375], [3.914, 3.634, 15.878], [10.134, 5.727, 18.241], [0.391, 2.049, 19.302], [4.653, 3.02, 19.283], [7.303, -0.237, 21.853], [1.808, 10.013, 19.631], [7.176, 3.435, 19.722], [10.538, 0.786, 17.805], [3.494, -0.237, 23.375], [1.481, 7.83, 15.415], [0.639, 1.518, 21.362], [3.167, 8.514, 21.56], [6.838, -0.168, 19.73], [9.89, 5.014, 22.949], [7.302, 3.264, 21.852], [5.887, 1.519, 21.369], [3.396, 2.942, 17.698], [1.916, 6.784, 19.78], [3.493, 6.763, 23.374], [10.7, 9.35, 18.112], [3.166, 5.014, 21.562], [7.899, 3.833, 13.391], [7.414, 6.593, 19.753], [2.728, 4.973, 14.866], [0.969, 2.832, 13.063], [8.421, 0.757, 13.227], [2.562, 4.199, 12.92], [7.223, 4.734, 11.752], [8.76, 9.033, 18.239], [9.149, 5.346, 14.31], [1.09, 3.666, 14.985], [6.379, 8.399, 19.197], [5.155, 1.559, 17.246], [5.089, 7.907, 14.443], [6.032, 5.173, 17.84], [0.878, 1.915, 16.094], [9.5, 2.547, 13.226], [10.158, 4.801, 16.096], [4.108, 0.996, 14.487], [8.263, 0.555, 15.471], [8.173, 5.366, 16.827]]}, "run_times": ["melt and quench of 2 cells with the learned potential PET-MAD, 64 runs (164 atoms): 2,433 to 5,319 s each on 4 vCPUs (AMD EPYC, Intel Xeon).", "r²SCAN relaxation, 126 runs (164 atoms): 102 to 1,076 s each on 16 vCPUs (AMD EPYC, Intel Xeon).", "HSE06 single point, 4 runs (164 atoms): 652 to 1,494 s each on 16 vCPUs (AMD EPYC, Intel Xeon)."]}